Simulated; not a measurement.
{"formula": "MgZr3N", "space_group": "Cmcm", "property": "orbital make-up of the electronic states", "method": {"name": "r²SCAN, with Löwdin's projections of the states", "program": "our DFT code", "known_error": "In our tests on 61 crystals, our DFT code and VASP agreed within 0.05 eV on a centre and 1 point on a share nine times in ten, but another choice of orbitals often changes a share by 10 to 60% of itself, and typically moves a centre by 0.1 eV, or by 0.3 for an early metal's d and 0.7 for a metal's p."}, "notes": ["Our DFT code projects the states on free atoms' orbitals, made orthogonal by Löwdin's method, and our own script averages over energy, so counts and shares are approximate.", "A shell's centre is the mean energy of the middle 80% of its filled states, over all its element's atoms, and its marks are the means around their 10% and 90% points. Its count includes its share of the bonds, so a formally empty shell has one too.", "What a shell has below the lowest energy that is counted, as in the 2s bands of N, O and F, is left out, so its count can be short.", "Energies are from the Fermi level, and states are counted down to −12 eV. A shell may have gaps between its marks, so its centre is a mean and needn't be a level. Weight in a distant band can pull a mark far out, and the centre too.", "Densities of states are of both spins, and are converged to about 5%, except beside narrow peaks and in dips. Those at the Fermi level are averaged over about 0.1 eV, so beside a steep edge they take in its tail.", "The rest of the states lies in shells that aren't named, such as most elements' outer s, or in no orbital, as between the atoms. Most metals' empty p shells aren't projected on, so their neighbours' counts and shares take in part of that weight."], "values": {"filled_shells": {"Zr 4d": {"electrons_per_atom": 3.0, "centre_eV": -1.72, "lower_mark_eV": -5.0, "upper_mark_eV": -0.4}, "N 2p": {"electrons_per_atom": 4.1, "centre_eV": -4.94, "lower_mark_eV": -5.7, "upper_mark_eV": -3.5}}, "states_at_the_fermi_level_per_eV_per_atom": 0.47, "mean_states_per_eV_per_atom_in_ranges_from_the_fermi_level": {"−1.5 to 0 eV": 0.85, "−0.3 to 0 eV": 0.51, "0 to 0.3 eV": 0.58, "0 to 1.5 eV": 0.6}, "shares_at_the_fermi_level_percent": {"Zr 4d": 84, "N 2p": 2, "the rest": 15}, "states_at_the_fermi_level_per_eV_per_atom_of_its_element": {"Zr 4d": 0.65, "N 2p": 0.042}}, "structure": {"cell": {"a": 3.32, "b": 12.199, "c": 9.229}, "sites": [["Mg", "4c", 0, 0.2565, 0.25], ["Zr", "4c", 0, 0.9697, 0.25], ["Zr", "8f", 0, 0.3805, 0.5338], ["N", "4a", 0, 0, 0]], "relaxed_in": "r²SCAN", "starting_structure": "a calculated one from the Alexandria database"}, "ground_state": {"method": "r²SCAN", "program": "our DFT code", "energy_above_hull_meV_per_atom": 33, "magnetic_order": "none"}, "notes_on_the_results": {"notes": ["Within 1.5 eV of the Fermi level the density of states, per eV and atom and averaged over about 0.1 eV, is highest (1.17) at −0.90 eV. It stays above half of that from −1.88 to −0.23 eV, which reaches beyond those 1.5 eV. Within 1.5 eV of the Fermi level it is lowest (0.44) at +0.85 eV."]}, "run_times": {"this_property": ["Our DFT code, r²SCAN single point with density of states (10 atoms, 484 k-points, 2,800-point k-mesh for the density of states): 34 s on 16 vCPUs (AMD EPYC)."]}}